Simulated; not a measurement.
{"formula": "CsRbGeTeS2", "space_group": "C2/m", "property": "refractive index and optical absorption", "method": {"name": "r²SCAN+rVV10 by independent particles, moved to HSE06's gap, without excitons, local fields, phonons or spin–orbit coupling", "program": "dft", "known_error": "In our tests on 54 crystals with direct gaps over 1.2 eV, it missed the refractive index measured below the gap by 3% on average, while Abbe numbers were about a quarter too high, and absorption near the edge was often only half the measured."}, "notes": ["If p, d or f levels of Te form a band edge, spin–orbit coupling mixes them, which can brighten a weak or forbidden transition, though not one that parity forbids, and can shrink the spread between polarisations.", "The onsets share the error of HSE06's gap. In our tests on 150 semiconductors to which it gave 1 to 4 eV, HSE06 missed the measured gap by 0.3 eV on average, and was up to about 1 eV too narrow in ionic ones.", "Coordinates of k are in the reciprocal axes of the conventional cell.", "The remaining notes are on the crystal's structure and ground state.", "The gap in r²SCAN+rVV10 is typically 20 to 30% too narrow, by our tests."], "caution": "Some of these results are doubtful; see the notes after them.", "values": {"refractive_index_at_long_wavelengths": 2.03, "electronic_permittivity": 4.14, "refractive_index_at_589_nm": 2.14, "refractive_index_at_589_nm_by_polarisation": {"along b": 1.99, "at 16° from c": 2.13, "at 23° from a": 2.28}, "birefringence_at_long_wavelengths": 0.222, "birefringence_at_589_nm": 0.299, "abbe_number": null, "onset_of_direct_absorption_at_1_per_μm_eV": 2.84, "onset_above_band_gap_eV": 0.32, "onset_of_direct_absorption_at_10_per_μm_eV": 3.63, "direct_absorption_at_589_nm_per_μm": 0, "efficiency_of_an_ideal_solar_cell_0.5_μm_thick_by_direct_absorption_percent": 5.5}, "structure": {"cell": {"a": 14.604, "b": 7.371, "c": 10.35, "beta": 128.61}, "sites": [["Cs", "4i", 0.1828, 0, 0.7976], ["Rb", "4i", 0.4072, 0, 0.6639], ["Ge", "4i", 0.1163, 0, 0.1851], ["Te", "4i", 0.3158, 0, 0.2562], ["S", "4g", 0, 0.2283, 0], ["S", "4i", 0.1155, 0, 0.3926]], "relaxed_in": "r²SCAN+rVV10", "starting_structure": "a calculated one from the Open Quantum Materials Database"}, "ground_state": {"method": "r²SCAN+rVV10", "program": "dft", "energy_above_hull_meV_per_atom": 34, "magnetic_order": "none"}, "notes_on_the_results": {"notes": ["Every transition is moved up by 0.63 eV, which makes the least direct gap 2.67 eV, as in HSE06. The band gap in HSE06 is 2.52 eV, and without phonons nothing is absorbed between the two.", "The transition across r²SCAN+rVV10's least direct gap, at a point near k = (0.75, 0, −0.31), is forbidden or nearly so: its Kane energy 2|p|²/m is under 0.01 eV. The first transition at that point whose mean Kane energy is 1 eV or more lies 2.14 eV higher.", "Some polarisation reaches 1 per μm at 2.82 eV, and at 3.11 eV all of them do, a spread of 0.29 eV. The first polarisation lies at 52° from a and the last along b, 90° apart.", "Up to 10 eV, the mean ε₂, smoothed by 0.1 eV, has peaks of 0.48 at 3.0 eV, 3.1 at 4.6 eV, 6.0 at 6.2 eV and 8.3 at 7.0 eV.", "The mean index rises by 0.0967 from 656 to 486 nm, for an Abbe number of 11.8, which doesn't count, since the crystal absorbs at or near those wavelengths.", "Sunlight (AM1.5G) offers 5.9 mA/cm² above the band gap of 2.52 eV, of which a film 500 nm thick on a mirror, with no reflection at its front, absorbs 2.7 by direct transitions. With only the radiative loss of a perfect absorber with that gap, a film's efficiency would be 5.5%.", "Spin–orbit coupling, which is left out, narrows the least direct gap by 0.13 eV, and may move the onsets by as much."]}, "run_times": {"this_property": ["HSE06 single point with band energies (12 atoms, 3×3×3 k-mesh, bands at 7 k-points): 36 s on 16 vCPUs (Intel Xeon).", "r²SCAN+rVV10 single point with independent-particle optics (12 atoms, 45 k-points, 134 bands, k·p interpolation between the k-points): 2.7 min on 4 vCPUs (Intel Xeon).", "r²SCAN+rVV10 single point with independent-particle optics (12 atoms, 45 k-points, 1 k-point for the optics, 25 empty bands): 73 s on 4 vCPUs (Intel Xeon).", "Together these used 25 vCPU-minutes."]}}